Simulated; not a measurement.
{"formula": "NbBr5", "space_group": "P-1", "property": "relaxed structure and ground state", "method": {"name": "r²SCAN", "program": "dft", "in_general": "The crystal is relaxed with density functional theory in a plane-wave PAW code, using r²SCAN, a meta-GGA functional, with spin. DFT starts from a learned potential's guess (PET-MAD or PET-OMat) where that lies near the starting structure, and from the starting structure too where the guess goes far. A few collinear magnetic orders are tried wherever a moment survives, and the relaxation keeps the starting symmetry unless such an order lowers it. All this is at 0 K, for perfectly ordered crystals, without zero-point energy, spin–orbit coupling, a Hubbard U or long-range dispersion forces."}, "structure": {"cell": {"a": 6.711, "b": 7.286, "c": 9.849, "alpha": 109.19, "beta": 90.97, "gamma": 116.07}, "sites": [["Nb", "2i", 0.1046, 0.219, 0.221], ["Br", "2i", 0.0747, 0.8174, 0.5705], ["Br", "2i", 0.1196, 0.6241, 0.8523], ["Br", "2i", 0.2378, 0.1809, 0.9564], ["Br", "2i", 0.3024, 0.0096, 0.2465], ["Br", "2i", 0.4419, 0.5731, 0.3293]], "relaxed_in": "r²SCAN", "starting_structure": "a measured one from the Crystallography Open Database", "before_relaxation": {"space_group": "P-1", "cell": {"a": 6.461, "b": 7.031, "c": 9.584, "alpha": 108.84, "beta": 90.89, "gamma": 116.16}, "sites": [["Nb", "2i", 0.1066, 0.2225, 0.2237], ["Br", "2i", 0.0778, 0.815, 0.5637], ["Br", "2i", 0.1233, 0.6183, 0.8526], ["Br", "2i", 0.2479, 0.1873, 0.9552], ["Br", "2i", 0.3074, 0.0057, 0.2482], ["Br", "2i", 0.4542, 0.5844, 0.3336]]}}, "values": {"volume_Å3_per_atom": 33.42, "density_g_per_cm3": 4.08, "formation_energy_eV_per_atom": -1.031, "cohesive_energy_eV_per_atom": 3.21, "band_gap_eV": 1.84, "least_direct_gap_eV": 1.89, "magnetic_order": "none"}, "measured": ["Measured at 215 K: a = 6.461 Å, b = 7.031 Å, c = 9.584 Å, α = 108.84°, β = 90.89° and γ = 116.16° (Tragl and Meyer, Zeitschrift für Kristallographie - New Crystal Structures 222, 161, 2007; COD 8102968). The relaxed volume is 10.4% larger. In the measured cell, the relaxed fractional coordinates put every atom within 0.09 Å of its measured place."], "notes_on_the_results": {"notes": ["Relaxed NbBr₅: space group P-1, 12 atoms in the primitive cell, 33.42 Å³ per atom, 4.08 g/cm³", "Neighbours: Nb has 6 Br at 2.43 to 2.74 Å [NbBr₆ octahedron, uneven bonds, angles 79 to 103°]. Br1 has 1 Nb at 2.43 Å. Br2 has 1 Nb at 2.47 Å. Br3 has 2 Nb at 2.73 and 2.74 Å (101° apart). Br4 has 1 Nb at 2.48 Å. Br5 has 1 Nb at 2.43 Å.", "The strongest bonds, judged by their lengths, form separate Nb₂Br₁₀ groups, and the shortest contact between those is Br–Br at 3.84 Å.", "Formation energy: −1.031 eV per atom, from bcc Nb (space group Im-3m) and solid Br₂ (space group Cmce).", "Magnetism: no moments survive from a start with parallel spins.", "Band gap (r²SCAN): 1.84 eV, indirect, from a point near k = (0.17, −0.22, 0.13) to a point near k = (0.29, 0.19, −0.34). The least direct gap is 1.89 eV, at a point near k = (0.21, −0.27, 0.16). Here k is in the reciprocal axes of the conventional cell."]}, "run_times": {"this_calculation": ["r²SCAN single point (12 atoms, 24 k-points, spin-polarised): 15 s on 4 vCPUs (AMD EPYC).", "r²SCAN relaxation, 2 runs (12 atoms): 9 s (120 k-points, 2 steps) and 10 s (24 k-points, 7 steps) on 16 vCPUs (Intel Xeon).", "r²SCAN single point with band energies, 2 runs (12 atoms, 24 k-points): 6 s (bands at 39 k-points) and 11 s (bands at 106 k-points) on 16 vCPUs.", "r²SCAN single point with band energies (12 atoms, 24 k-points, bands at 30 k-points): 17 s on 4 vCPUs (AMD EPYC).", "Together these used 12 vCPU-minutes."]}}